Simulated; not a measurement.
{"property": "capture of carriers at a defect's level", "host": "wurtzite GaN", "formula": "GaN", "space_group": "P6_3mc", "defect": "Zn on a site of Ga next to Zn on a site of Ga", "symbol": "Zn_Ga–Zn_Ga", "level": "(0/-1)", "series": ["Capture at the levels of Zn_Ga–Zn_Ga in wurtzite GaN", "Capture at the (0/-1) level of Zn_Ga in wurtzite GaN, alone and with a neighbouring defect"], "method": "Every value is calculated by DFT, and not measured, in our plane-wave PAW DFT code. Each is under its method's name: the screened hybrid HSE06; DD-r²SCAN, which is r²SCAN with a share of 1/ε∞ = 0.184 of unscreened exact exchange; the middle-range hybrid HISS; or plain r²SCAN, whose gap is too narrow. The cell has 156 sites, on r²SCAN's lattice, with one mean-value k-point and smooth cutoffs centred on 480 eV (HSE06 and HISS) and 510 eV (DD-r²SCAN and r²SCAN). Each charge's start came from a search of many sites, shapes and spins in r²SCAN and HSE06, on an earlier build. HSE06 relaxed those starts. To find two states that a downhill path joins, one charge's structure is then given the other charge and relaxed. Each method relaxed both states at those spins, and followed each along the line through the minima, with closed shells kept unpolarised. Lower electronic states were searched for at both minima's structures, and not at the other points. The points take a looser SCF tolerance than the default, which moved a test's energy by under 0.2 meV. Where the carrier leaves its orbital on the defect, the difference of the two curves is extended as a straight line. Levels have Kumagai and Oba's correction (Phys. Rev. B 89, 195205), and count from that method's own band edges. The ions beyond the cell are added, as a second vibration that a point charge displaces, to the relaxation energies, Huang–Rhys factors, light, barriers and cross-sections. Cross-sections follow Alkauskas, Yan and Van de Walle (Phys. Rev. B 90, 075202), on each method's anharmonic curves. All take HSE06's electron–phonon coupling with the bands within 26 meV of the edge, uncorrected for the cell's charge, and a point charge's Sommerfeld factor at HSE06's harmonic mean mass. That analysis is by our own code. There is no spin–orbit coupling, dispersion term, vibrational entropy or narrowing of the gap by vibrations.", "lab_check": {"result": "This kind missed most of the marks that were set before it was compared with measurements. Only its levels passed. The figures are HSE06's, mostly for Si, Ge and GaN, and no gate oxide or silicon nitride was checked.", "levels": "Passed in HSE06 and DD-r²SCAN, and missed in the other two. 55 of 57 were found, and missed by 0.13 eV on average (10% of the gap), and by up to 0.67. DD-r²SCAN's missed by 0.13, HISS's by 0.18 and r²SCAN's by 0.28. Differences within a host missed by 0.14 eV, which is 90% of their mean size, though those over 0.2 eV had the right sign in 93% of pairs. The only three in oxides (Ga₂O₃ and ZnO) were all about 0.4 eV too shallow (34 to 71% of their depth). HSE06's gaps of GaN and AlN are 8% too narrow, and the other hybrids' 5 to 16% too wide. Oxides' gaps may be further off.", "relaxation_energies": "Missed. 20 were too large by 0.17 eV on average (53% of the measured mean), as an offset and not a factor, and the other hybrids' were larger still. In GaN about 0.07 eV of that comes from how the measured ones are defined. Changes within a host were good to 28%, and those over 0.1 eV had the right sign in 96% of pairs. Ten phonon energies were 37% too low, largely as they leave out the ions beyond the cell.", "light": "Missed. All 16 energies were too low, by 0.45 eV on average (17%; DD-r²SCAN's missed by 12% and HISS's by 11%) and by up to 1.3 in ZnO, though changes over 0.2 eV within a host all had the right sign. Ten widths in GaN were within 11% on average, but their order was unreliable.", "cross_sections": "Missed badly. 30 of 44 got a value. The 16 that release under three times their relaxation energy were off by a median factor of 10, and by up to 10⁵. The other 14 were off by a median factor of about 6,000, and by up to 10¹⁰ or more, nearly all too low, as were all 7 at attractive centres.", "barriers": "Missed. The cross-sections' own had a value for only 11, which missed by 0.02 eV on average, or as much as their size. Of the 16 classical barriers on the curves, 8 were under 0.1 eV, and the rest were 0.12 to 2.3 eV. So a high barrier or a small cross-section here doesn't show that the real capture is slow."}, "known_error": "A random sample, of 69 levels of 25 defects, was repeated in HSE06 in a cell about twice as large, at one k-point. In gaps over 2 eV the levels moved by 0.3% of the gap on average, the relaxation energies by 1.5% of their mean and the barriers by 5% of theirs. In narrower gaps those were 1.3%, 7% and 27%, the last mostly in a few cases. Cross-sections typically moved under twofold, but at worst by over 10⁵ (in Ge). By the later, fuller set of those repeats, about one in nine distances between the minima, and one in seven Huang–Rhys factors, moved by 10% or more. Searching 26 crossings in all coordinates changed their barriers by about 20% of their mean, and lowered 5 by over 0.1 eV. In a small cell, VASP's HSE06 repeated 172 sums of the two relaxation energies to 0.3% of their mean in the wider gaps, and to 0.5% in the narrower. In one more it ended in another electronic state, and was 55% higher. A barrier that rests on an extended curve is rough. Searching 61 defects again, with three times the random moves, found a lower state at 7 of their 183 stable charges (4%).", "definitions": "Q is the mass-weighted distance along the straight line from the higher charge's minimum (x = 0) to the lower's (x = 1). A charge's relaxation energy is its energy at the other's structure above its own minimum. Its phonon energy is from the cell's curvature along Q about that minimum, and its Huang–Rhys factor counts the phonons in its relaxation. A barrier on the curves is the least classical energy at which the two states meet, with the carrier at its band's edge. Tunnelling or a crossing off the line can make a real activation energy far lower, and a repulsive centre's field adds to it. Marcus's is (released − λ)²/4λ, for the mean relaxation energy λ, where the two are within twofold. A capture is inverted if it releases more than the final charge's relaxation energy. Light's energies are vertical ones, between the level and that band's edge. They're given where they lie in the gap and both charges keep the carrier on the defect, and don't show that it glows. A width is at half height, for a Gaussian. It takes one vibration along the line for all those in the cell, and so is narrower than they would give wherever soft and stiff ones both take part. A cross-section is for direct capture by many phonons alone, into one final structure, and is the coefficient over √(3kT/m), with the density-of-states mass. It leaves out capture through excited or hydrogen-like states, other vibrations, Auger capture and light, so a real one can be far larger. The carrier is taken to be in its band, though many oxides trap holes by themselves. A host's atom between the sites, with an empty site beside it, has sometimes just swung aside by about 1 Å, with its bonds whole. A small v is a vacancy.", "notes_with_values_in_HSE06_unless_they_name_another_method": ["Some of these results are doubtful; see the notes after them."], "band_gap_eV": {"HSE06": 3.21, "DD-r²SCAN": 3.69, "HISS": 4.06, "r²SCAN": 2.36}, "level_above_valence_band_eV": {"HSE06": 0.24, "DD-r²SCAN": 0.43, "HISS": 0.51, "r²SCAN": 0.19}, "distance_between_the_minima_u½Å": {"HSE06": 0.41, "DD-r²SCAN": 0.44, "HISS": 2.74, "r²SCAN": 0.36}, "longest_move_of_an_atom_Å": {"HSE06": 0.02, "DD-r²SCAN": 0.02, "HISS": 0.26, "r²SCAN": 0.02}, "part_of_each_relaxation_energy_from_ions_beyond_the_cell_eV": 0.14, "states": [{"charge": 0, "net_spin_μB": 2, "structure_in_HSE06": "One Zn lies on a 4-fold site of Ga, with 4 N at 1.98 to 2.05 Å. One Zn lies on a 4-fold site of Ga, with 4 N at 1.98 to 2.06 Å. Those two atoms are 3.22 Å apart.", "relaxation_is_a_rough_one_from_an_extended_curve_in": "HISS", "relaxation_energy_eV": {"HSE06": 0.17, "DD-r²SCAN": 0.17, "HISS": 0.61, "r²SCAN": 0.16}, "phonon_energy_meV": {"HSE06": 34, "DD-r²SCAN": 32, "HISS": 25, "r²SCAN": 35}, "Huang_Rhys_factor": {"HSE06": 2.3, "DD-r²SCAN": 2.4, "HISS": 20.0, "r²SCAN": 2.1}}, {"charge": -1, "net_spin_μB": 1, "structure_in_HSE06": "One Zn lies on a 4-fold site of Ga, with 4 N at 1.99 to 2.06 Å. One Zn lies on a 4-fold site of Ga, with 4 N at 1.99 to 2.07 Å. Those two atoms are 3.21 Å apart.", "relaxation_energy_eV": {"HSE06": 0.18, "DD-r²SCAN": 0.18, "HISS": 0.99, "r²SCAN": 0.17}, "phonon_energy_meV": {"HSE06": 41, "DD-r²SCAN": 41, "HISS": 36, "r²SCAN": 40}, "Huang_Rhys_factor": {"HSE06": 2.4, "DD-r²SCAN": 2.5, "HISS": 25.0, "r²SCAN": 2.2}}], "electron_capture": {"reaction": "Zn_Ga–Zn_Ga(0) + e⁻ → Zn_Ga–Zn_Ga(-1)", "centre": "neutral", "energy_released_eV": {"HSE06": 2.97, "DD-r²SCAN": 3.26, "HISS": 3.55, "r²SCAN": 2.17}, "barrier_rests_on_an_extended_curve_in": "HSE06, DD-r²SCAN, HISS and r²SCAN", "barrier_on_the_curves_eV": {"HSE06": "over 2.5", "DD-r²SCAN": "over 2.5", "HISS": 1.58, "r²SCAN": "over 2.5"}, "Marcus's_barrier_eV": {"HSE06": "over 2.5", "DD-r²SCAN": "over 2.5", "HISS": 2.37, "r²SCAN": "over 2.5"}, "emitted_light_eV": {"HSE06": 2.8, "DD-r²SCAN": 3.07, "HISS": 2.56, "r²SCAN": 2.0}, "its_width_at_0_K_eV": {"HSE06": 0.29, "DD-r²SCAN": 0.29, "HISS": 0.46, "r²SCAN": 0.28}, "absorbed_light_that_frees_the_carrier_eV": {"HSE06": 3.14, "DD-r²SCAN": 3.43, "r²SCAN": 2.33}, "doubts_on_the_cross_section": "In HSE06 the capture releases over three times its relaxation energy, where one vibration gives far too little, and other routes usually take over.", "direct_multiphonon_cross_section_at_300_K_cm²": {"HSE06": "under 1e-24", "DD-r²SCAN": "under 1e-24", "HISS": "under 1e-24", "r²SCAN": "under 1e-24"}, "in_HSE06": {"coupling_eV_per_u½Å": 0.015, "coupling_taken_at": "Zn_Ga–Zn_Ga(-1)", "Sommerfeld_factor_at_300_K": 1.0}}, "hole_capture": {"reaction": "Zn_Ga–Zn_Ga(-1) + h⁺ → Zn_Ga–Zn_Ga(0)", "centre": "attractive", "energy_released_eV": {"HSE06": 0.24, "DD-r²SCAN": 0.43, "HISS": 0.51, "r²SCAN": 0.19}, "barrier_rests_on_an_extended_curve_in": "HSE06, DD-r²SCAN, HISS and r²SCAN", "barrier_on_the_curves_eV": {"HSE06": 0.01, "DD-r²SCAN": 0.11, "HISS": 0.01, "r²SCAN": 0.0}, "Marcus's_barrier_eV": {"HSE06": 0.01, "DD-r²SCAN": 0.09, "HISS": 0.03, "r²SCAN": 0.0}, "emitted_light_eV": {"HSE06": 0.07, "DD-r²SCAN": 0.26}, "absorbed_light_that_frees_the_carrier_eV": {"HSE06": 0.42, "DD-r²SCAN": 0.62, "HISS": 1.5, "r²SCAN": 0.36}, "doubts_on_the_cross_section": "An attractive centre often captures much faster through its hydrogen-like states. A value over 3.2e-14 cm² passes what s-wave scattering allows at 300 K, so it only shows that the capture is very fast.", "direct_multiphonon_cross_section_at_300_K_cm²": {"HSE06": 3.5e-15, "DD-r²SCAN": 9.1e-16, "HISS": 7.2e-14, "r²SCAN": 2.9e-15}, "its_range_among_the_hybrids_in_decades": 1.9, "in_HSE06": {"coupling_eV_per_u½Å": 0.016, "coupling_taken_at": "Zn_Ga–Zn_Ga(0)", "Sommerfeld_factor_at_300_K": 12.0, "coefficient_at_300_K_cm³_per_s": 3.5e-08, "cross_section_cm²": {"150 K": 6.3e-15, "450 K": 2.5e-15}, "its_activation_energy_near_300_K_eV": -0.02}}, "agreement_between_methods": {"the_level_lies": {"in the gap's lower half": "HSE06, DD-r²SCAN, HISS and r²SCAN"}, "the_lower_barrier_on_the_curves_is": {"the hole's": "HSE06, DD-r²SCAN, HISS and r²SCAN"}, "the_electron's_capture_is": {"inverted": "HSE06, DD-r²SCAN, HISS and r²SCAN"}, "the_hole's_capture_is": {"inverted": "HSE06, DD-r²SCAN and r²SCAN", "not inverted": "HISS"}, "range_of_λ_among_the_hybrids_as_percent_of_its_mean": 164}, "atoms_in_HSE06": {"orbital_that_takes_the_carrier": "By Löwdin's projections at x = 0.5 and one k-point, which can make like atoms differ, it has 9% on N6 (mostly p) and 7% on N3 (mostly p), and 26% on the half of the atoms that is furthest from the defect.", "bonds_and_near_distances_that_change_most_Å_from_0_to_-1": ["N6–Zn1 2.018 → 1.998", "Ga2–N7 1.944 → 1.926", "N7–Zn1 2.047 → 2.063", "N3–Zn2 2.010 → 1.996", "N1–Zn1 1.978 → 1.992", "N7–Zn2 2.059 → 2.073"], "columns": "atom | place at x = 0, in Å from the defect's middle | move to x = 1, in Å | moments at x = 0 and 1, in μB | Bader charges likewise", "nearest_atoms": ["Zn1 | -1.61 0.00 0.00 | 0.00 0.00 0.02 | 0.07 0.06 | 1.14 1.13", "Zn2 | 1.61 0.00 0.00 | 0.00 0.00 0.01 | 0.07 0.06 | 1.14 1.13", "N1 | -1.59 1.86 -0.68 | 0.00 0.00 -0.01 | 0.04 0.01 | -1.65 -1.67", "N2 | 1.58 1.86 -0.68 | 0.00 0.00 -0.01 | 0.04 0.01 | -1.65 -1.67", "N3 | 1.59 -0.06 2.01 | 0.00 0.00 0.00 | 0.09 0.01 | -1.62 -1.67", "N4 | -3.21 -1.01 -0.68 | 0.00 0.00 -0.01 | 0.12 0.09 | -1.61 -1.63", "N5 | 3.20 -1.01 -0.68 | 0.00 0.00 -0.01 | 0.12 0.08 | -1.61 -1.63", "N6 | -1.59 -0.06 2.01 | 0.00 0.00 0.00 | 0.11 0.01 | -1.61 -1.67", "N7 | -0.01 -1.06 -0.71 | 0.00 -0.01 -0.02 | 0.53 0.51 | -1.34 -1.35", "Ga1 | -3.18 -0.98 2.57 | 0.01 0.01 0.00 | 0.00 0.00 | 1.69 1.69", "Ga2 | 0.00 -0.98 -2.65 | 0.00 0.00 0.00 | 0.02 0.01 | 1.69 1.69"]}, "curves_in_HSE06": {"columns": "x | Q in u½Å | the cell's energy in eV above its own minimum, of Zn_Ga–Zn_Ga(0) | of Zn_Ga–Zn_Ga(-1). Brackets mark a point that the curve leaves out, as one charge's electrons are changing their state there or before it, and a dash one that wasn't obtained.", "points": ["-10.44 | -4.31 | 2.553 | –", "-7.65 | -3.16 | 1.399 | –", "-5.05 | -2.09 | 0.605 | (1.210)", "-2.42 | -1.00 | 0.138 | 0.396", "0.00 | 0.00 | 0.000 | 0.035", "0.50 | 0.21 | 0.006 | 0.009", "1.00 | 0.41 | 0.024 | 0.000", "3.02 | 1.25 | (0.231) | 0.143", "5.13 | 2.12 | (0.709) | 0.606", "7.24 | 2.99 | – | 1.406", "9.42 | 3.89 | – | 2.608"]}, "host_crystal": {"primitive_cell_Å": ["3.1839 0.0000 0.0000", "-1.5920 2.7574 0.0000", "0.0000 0.0000 5.1846"], "supercell_matrix": [[3, -1, 1], [-2, -3, 2], [1, -2, -2]], "nearest_image_Å": 12.6, "means_over_directions_in_r²SCAN": {"optical_permittivity": 5.43, "static_permittivity": 9.95, "mean_longitudinal_optical_phonon_meV": 91}, "masses_of_one_band_and_valley_in_HSE06": {"electron": {"density_of_states": 0.2, "harmonic_mean": 0.2}, "hole": {"density_of_states": 1.4, "harmonic_mean": 0.51}}}, "notes_on_the_results": {"notes_with_values_in_HSE06_unless_they_name_another_method": ["In HSE06 and r²SCAN the carrier's orbital reaches across much of the cell, so its values may depend on the cell's size."]}, "run_times": ["HSE06 relaxation and search for lower electronic states in our DFT code, 3 runs (156 atoms): 25 to 37 s each on one H100.", "HSE06 in our DFT code: both charges' relaxations, the points of both curves, and the searches for lower electronic states (156 atoms): 220 s on one H100.", "HSE06 relaxation of the perfect supercell, and band edges in the primitive cell, in our DFT code (156 atoms): 19 s on one H200.", "HSE06 electron–phonon couplings with the band edges in our DFT code (156 atoms): 163 s on one H100.", "DD-r²SCAN in our DFT code: both charges' relaxations, the points of both curves, and the searches for lower electronic states (156 atoms): 241 s on one H100.", "DD-r²SCAN relaxation of the perfect supercell, and band edges in the primitive cell, in our DFT code (156 atoms): 17 s on one H200.", "HISS in our DFT code: both charges' relaxations, the points of both curves, and the searches for lower electronic states (156 atoms): 338 s on one H100.", "HISS relaxation of the perfect supercell, and band edges in the primitive cell, in our DFT code (156 atoms): 28 s on one H200.", "r²SCAN in our DFT code: both charges' relaxations, the points of both curves, and the searches for lower electronic states (156 atoms): 1,138 s on 32 vCPUs (AMD EPYC 9755).", "r²SCAN relaxation of the perfect supercell, and band edges in the primitive cell, in our DFT code (156 atoms): 12 s on one H200."]}